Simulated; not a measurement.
{"formula": "V2C", "space_group": "Pbcn", "property": "sound speeds, the Debye temperature, and rough estimates of the thermal conductivity", "method": {"name": "Christoffel's equation for sound, starting from the crystal as relaxed in BEEF-vdW", "program": "VASP 6.6.1", "run_in": "BEEF-vdW", "by_quantity": ["Debye temperature, longitudinal speed of sound, transverse speed of sound: BEEF-vdW, from the elastic constants"], "in_general": "The elastic constants, from strained cells in the ground state's own method, give the speeds and the Debye temperature. Cahill's model gives the conductivity of a glass, and Slack's formula a rough one for the crystal, with no scattering calculated and the anharmonicity guessed from Poisson's ratio. In our test on 51 measured crystals, with r²SCAN's elastic constants, Slack's was typically off by a factor of 2.6, either way. The ground state's own program gives the stresses. Our own scripts fit the elastic constants to them, and apply the published formulas."}, "structure": {"cell": {"a": 4.545, "b": 5.746, "c": 5.027}, "sites": [["V", "8d", 0.2448, 0.1177, 0.0767], ["C", "4c", 0, 0.3733, 0.25]], "relaxed_in": "BEEF-vdW", "starting_structure": "a measured one from the Crystallography Open Database"}, "values": {"longitudinal_sound_speed_of_a_polycrystal_in_km/s": 8.33, "shear_sound_speed_of_a_polycrystal_in_km/s": 4.53, "Debye_mean_of_the_sound_speeds_in_km/s": 5.05, "highest_sound_speed_in_any_direction_in_km/s": 8.55, "lowest_sound_speed_in_any_direction_in_km/s": 4.13, "acoustic_impedance_of_a_polycrystal_in_MRayl": 48.0, "Debye_temperature_from_the_elastic_constants_in_K": 677, "least_lattice_thermal_conductivity_at_300_K_by_Cahill's_model_in_W/(m_K)": 1.44, "lattice_thermal_conductivity_at_300_K_by_Slack's_formula_in_W/(m_K)": null}, "notes_on_the_results": {"notes": ["Sound, from the elastic constants by VASP's BEEF-vdW: in a polycrystal 8.33 km/s lengthwise and 4.53 in shear, from a bulk modulus of 242 GPa, a shear modulus of 118 GPa and a density of 5.76 g/cm³. Its acoustic impedance is 48.0 MRayl.", "The three waves' speeds in km/s are 8.37, 4.81 and 4.65 along a; 8.06, 4.81 and 4.39 along b; 8.45, 4.65 and 4.39 along c. Over all directions they range from 4.13 to 8.55.", "Debye temperature: 677 K, from a mean speed of 5.05 km/s, which is over the single crystal's directions and weights the slowest waves most.", "Cahill's model gives 1.44 W/(m K) at 300 K for the conductivity that its lattice would have as a glass, which is roughly the least that it could have.", "In BEEF-vdW it is a metal, whose electrons carry and scatter heat, so Slack's estimate is left out."]}, "run_times": {"this_calculation": ["The learned potential PET-OMat, finite-difference Hessian to precondition DFT's relaxation, 6 runs (12 atoms): 8 to 27 s each on 4 vCPUs, summing to 95 s.", "VASP, BEEF-vdW relaxation in a fixed cell for the elastic constants, 6 runs (12 atoms, 1,560 k-points): from 22 min (3 steps) to 47 min (4 steps) on 16 vCPUs, summing to 3.4 h.", "Together these used 54 vCPU-hours."]}}